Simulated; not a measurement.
{"formula": "La3Zn2Si2", "space_group": "C2/m", "property": "relaxed structure and formation energy", "method": {"name": "r²SCAN", "program": "dft", "known_error": "On alloys and other crystals with few anions or none in our tests, it missed measured formation enthalpies by 0.05 eV per atom and volumes by 1.5% on average. Its competing phases and elements may have used any of our builds. Put on one zero, their energies agreed within 0.13 meV per atom in nine of ten, but about one magnetic run in fifty ended in another state."}, "notes": ["A learned potential took the relaxation's first steps, and DFT finished it. No distortion of lower symmetry was looked for, except any that an order of spins or orbitals brings, so the crystal may be unstable against one.", "The states at the Fermi level are averaged over about 0.1 eV.", "A label such as La1 counts that element's sites, in the structure's order.", "The formation energy is relative to double hcp La, hcp Zn and diamond Si."], "structure": {"cell": {"a": 11.162, "b": 4.533, "c": 7.072, "beta": 108.39}, "sites": [["La", "2a", 0, 0, 0], ["La", "4i", 0.1773, 0, 0.6013], ["Zn", "4i", 0.2945, 0, 0.0803], ["Si", "4i", 0.4899, 0, 0.6676]], "relaxed_in": "r²SCAN", "before_relaxation": {"source": "a calculated one from the Alexandria database", "space_group": "C2/m", "cell": {"a": 11.055, "b": 4.572, "c": 7.031, "beta": 107.42}, "sites": [["La", "2a", 0, 0, 0], ["La", "4i", 0.1741, 0, 0.6005], ["Zn", "4i", 0.2972, 0, 0.0774], ["Si", "4i", 0.4854, 0, 0.6681]]}}, "values": {"formation_energy_eV_per_atom": -0.621, "energy_above_hull_meV_per_atom": 45, "cohesive_energy_eV_per_atom": 4.06, "band_gap_eV": 0.0, "states_at_fermi_level_per_eV_per_atom": 0.65, "unenhanced_sommerfeld_coefficient_mJ_per_K2_per_mol_of_atoms": 1.52, "density_g_per_cm3": 5.9, "volume_Å3_per_atom": 24.25, "magnetic_order": "none", "dimensions_of_bonding": 3, "is_polar": false, "nearest_neighbours_Å": {"Si–Si": 2.45, "Zn–Si": 2.5, "La–Zn": 3.14}, "neighbours": {"La1": "6 Zn (2 at 3.15 and 4 at 3.40 Å), 4 Si at 3.24 Å and 2 La at 3.92 Å", "La2": "3 Zn (2 at 3.14 and 1 at 3.22 Å), 5 Si (2 at 3.16, 2 at 3.22 and 1 at 3.37 Å) and 4 La (2 at 3.36, 1 at 3.76 and 1 at 3.92 Å)", "Zn": "1 Si at 2.50 Å, 2 Zn at 2.59 Å and 6 La at 3.14 to 3.40 Å", "Si": "1 Si at 2.45 Å, 1 Zn at 2.50 Å (Si–Si–Zn 109°) and 7 La at 3.16 to 3.37 Å"}, "lowest_mixture_of_other_formulas": [{"formula": "La4Si3", "space_group": "I-43d", "share_of_atoms": 0.4, "formation_energy_eV_per_atom": -0.762, "structure_is_by_analogy": true}, {"formula": "LaZnSi", "space_group": "P6_3/mmc", "share_of_atoms": 0.343, "formation_energy_eV_per_atom": -0.723, "structure_is_by_analogy": true}, {"formula": "LaZn2", "space_group": "Imma", "share_of_atoms": 0.257, "formation_energy_eV_per_atom": -0.4, "structure_is_from": "the Materials Project"}], "energy_above_that_mixture_meV_per_atom": 35}, "notes_on_the_results": {"notes": ["The hull is built from a list of measured and predicted phases of these elements, in the same method. Most of those were relaxed by a learned potential and then loosely by DFT, which in a few left the potential's cell as it was. Where a further search of such a phase's structure and magnetic order ended lower and lowers the hull, that result counts.", "The crystal lies 45 meV per atom above another structure of this formula, one built by analogy with a form of La₃Zn₂Ge₂, in space group Immm. That structure has a formation energy of −0.666 eV per atom and 25.0 Å³ per atom, and is listed with 7 atoms in its primitive cell.", "The relaxed crystal is itself among the listed phases, one from Alexandria.", "No lower state came from starting with parallel or opposed spins."]}, "run_times": {"relaxation_and_ground_state": ["The learned potential PET-MAD, first guess at the structure, which DFT may not use (7 atoms): 15 s on 4 vCPUs (AMD EPYC).", "r²SCAN single point, 8 runs (7 atoms): from 13 s (200 k-points, light settings) to 79 s (200 k-points, spin-polarised, light settings) on 4 vCPUs (Intel Xeon), summing to 4.7 min.", "r²SCAN single point, 4 runs: from 7 s (14 atoms, 100 k-points, spin-polarised, light settings) to 21 s (14 atoms, 120 k-points, spin-polarised, light settings) on 16 vCPUs, summing to 55 s.", "r²SCAN relaxation (7 atoms, 240 k-points, 7 steps): 10 s on 16 vCPUs (AMD EPYC).", "r²SCAN single point with band energies (7 atoms, 288 k-points, bands at 369 k-points): 19 s on 16 vCPUs (Intel Xeon).", "Together these used 42 vCPU-minutes."]}}